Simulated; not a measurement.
{"formula": "MnAlGe", "space_group": "P4/nmm", "property": "dilute substitutional solute", "of": {"solute": "As"}, "method": {"name": "r²SCAN supercell, relaxed in a fixed cell and corrected for its strain", "program": "dft", "known_error": "In pure non-magnetic metals, plain r²SCAN missed 22 measured heats of solution by 0.13 eV on average and up to 0.5, 32 changes of volume by 0.6 Å³ and up to 3.8, with transition metals' the worst, and 18 bindings with a vacancy by 0.07 eV and up to 0.2, and all three heats at saturation were 0.3 to 0.7 eV too high; no compound was checked; no magnet was checked in this functional."}, "notes": ["One atom of As took the place of one of Ge or Al or Mn in a ferromagnetic supercell of 48 atoms that repeats every 9.8 Å, and the atoms were relaxed in the fixed cell. Each of three unlike sites was calculated.", "The remaining notes are on the crystal's structure and ground state.", "r²SCAN can give a metal moments that are too large, or that the real one lacks, and can choose the wrong order."], "structure": {"origin_choice": 2, "cell": {"a": 3.859, "c": 5.981}, "sites": [["Mn", "2a", 0.75, 0.25, 0], ["Al", "2c", 0.25, 0.25, 0.2997], ["Ge", "2c", 0.25, 0.25, 0.7182]], "relaxed_in": "r²SCAN", "starting_structure": "a measured one from the Crystallography Open Database"}, "values": {"replaces": "Ge", "heat_of_solution_from_its_element_eV": -0.09, "chemical_potential_of_the_replaced_atom_for_that_heat_from_its_element_eV": 0.0, "heat_of_solution_at_saturation_eV": 0.82, "change_of_volume_Å3_per_solute_atom": 2.4}, "ground_state": {"method": "r²SCAN", "program": "dft", "energy_above_hull_meV_per_atom": 20, "magnetic_order": "ferromagnetic"}, "notes_on_the_results": {"notes": ["Its heat of solution on Ge is −0.09 eV, counted from black As (space group Cmce, not its usual form), so dissolving it gives off heat. That is for the growth of the host that favours the solute most, with a chemical potential, counted from the element at 0 K, of 0.00 eV for Ge, in equilibrium with elemental Ge. The heat would be 0.98 eV on Al and 2.21 eV on Mn, in the growth that favours each. So those differences needn't be site preferences. The As prefers the site of Ge to that of Al by 1.24 eV where the host is grown poorest in Ge or Mn, and the site of Ge to that of Al by 1.06 eV where it is poorest in Al. At saturation the heat on Ge is 0.82 eV, with chemical potentials, counted from the elements at 0 K, of −0.91 eV for As and 0.00 eV for Ge, in equilibrium with elemental Ge, solid MnAl from the Materials Project, solid AlAs from the Materials Project and solid Mn₅Ge₃ from the Materials Project. The higher the heat at saturation, the less dissolves.", "With the As on Ge, relaxing moves the nearest atoms: 5 Al by 0.03 Å outwards; 4 Mn by 0.01 Å inwards. The As stays on the site, and as nearest neighbours has 5 Al at 2.51 to 2.77 Å and 4 Mn at 2.57 Å. By the cell's stress and the host's bulk modulus, each atom of As would swell the crystal by 2.4 Å³, or 16% of a mean atom's volume. The As has next to no moment. It changes the crystal's net moment by +1.07 μB.", "On Al the As would change the volume by +9.2 Å³, and has 4 Mn at 2.57 Å and 5 Ge at 2.65 to 2.80 Å. On Mn it would change the volume by +16.6 Å³, and has 4 Mn at 2.59 Å, 4 Al at 2.73 Å and 4 Ge at 2.76 Å.", "No site between the atoms was calculated. Each cell was relaxed again after the As had been pushed 0.3 Å off its place, so that no symmetry could hold it. That gained no more than 0.02 eV. A lower form may still have been missed. Zero-point motion and the entropy of vibrations are left out."]}, "run_times": {"this_property": ["Choice of a supercell: 4 s on 16 vCPUs (AMD EPYC).", "r²SCAN single point (6 atoms, 1,536 k-points, spin-polarised): 21 s on 4 vCPUs (Intel Xeon 6975P-C).", "r²SCAN single point, 2 runs (6 atoms, 1,536 k-points, spin-polarised): 19 to 20 s each on 4 vCPUs (AMD EPYC).", "r²SCAN single point, 3 runs (48 atoms, 192 k-points, spin-polarised): 91 s to 1.8 min each on 16 vCPUs (AMD EPYC), summing to 4.9 min.", "r²SCAN relaxation in a fixed cell, 9 runs (48 atoms, 3×3×3 k-mesh, spin-polarised): from 33 s (3 steps) to 1.9 min (5 steps) on 16 vCPUs (AMD EPYC), summing to 9.3 min.", "Together these used 3.9 vCPU-hours.", "Its runs, timed or not, include those on the perfect crystal, but not any shared ones behind its elements' energies and its competing phases."]}}